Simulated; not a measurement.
{"formula": "Sc6CoSb2", "space_group": "P-62m", "property": "surface energy and work function", "of": {"face": "(1 1 -2 0)", "terminations": ["Sc, with 2 Sc at 0.29 Å beneath it as cut", "2 Sc, with CoSb2 at 0.90 Å beneath it as cut"]}, "method": {"name": "r²SCAN on a slab", "program": "dft", "known_error": "In our r²SCAN tests on four faces of Fe and Ni, work functions were 0.25 to 1.0 eV too low, and Fe's mean surface energy matched measurement; other magnets' are untested."}, "notes": ["Those differ slightly, which adds to the error of any difference between the runs, and can by itself fail a check.", "The slab was started in the crystal's magnetic order, and no other was tried at the face.", "The surface stress is rough: in our test on one face of a metal, it went from 0.8 to 1.9 N/m with the mesh and the thickness.", "The moments are sizes, for each element's outermost atoms, however deep those lie. Each is within a sphere whose radius is about 0.4 of its atom's shortest bond, so a change in that bond at the face changes the value by that alone.", "The cut breaks 19.4 Sc–Sc (3.27 to 3.44 Å), 15.5 Sc–Sb (3.00 to 3.05 Å) and 1.9 Sc–Co (3.02 Å) bonds per nm², for the two new faces together.", "The slab's two sides differ, so its energy and stress are their means, and any pair of numbers is in the order of the terminations.", "The slab is bare and stoichiometric. A learned potential (PET-OMat) chose its cut and starting positions, from which r²SCAN relaxed it, with its middle held. A reconstruction may have been missed, and no other thickness was tried.", "The values leave out spin–orbit coupling.", "The remaining notes are on the crystal's structure and ground state.", "r²SCAN puts the magnetic metals Cr, Fe and Co too low in energy beside many of their compounds, so one that has been made can seem unstable, most of all where that element is among its competing phases.", "r²SCAN can give a metal moments that are too large, or that the real one lacks, and can choose the wrong order."], "caution": "Some of these results are doubtful; see the notes after them.", "structure": {"cell": {"a": 7.665, "c": 3.878}, "sites": [["Sc", "3f", 0.3935, 0, 0], ["Sc", "3g", 0.765, 0, 0.5], ["Co", "1a", 0, 0, 0], ["Sb", "2d", "1/3", "2/3", 0.5]], "relaxed_in": "r²SCAN", "starting_structure": "a calculated one, made by putting other elements into a structure from the Materials Project or the Crystallography Open Database and relaxing it with the learned potential PET-OMat", "slab": {"atoms": 27, "thickness_A": 11.5, "surface_cell": {"a": 3.88, "b": 13.28, "gamma": 90.0}}}, "values": {"mean_surface_energy_J_per_m2": 1.12, "work_function_eV": [3.15, 3.3], "mean_tensile_surface_stress_averaged_over_directions_N_per_m": 0.9, "outer_atoms_move_out_from_slab_middle_A": [{"Sc": 0.06}, {"Sc": -0.01}], "moment_within_spheres_of_topmost_atoms_μB": [{"Co": 0.53}, {"Co": 0.6}], "their_moment_within_spheres_in_the_crystal_μB": [{"Co": 1.08}, {"Co": 1.08}]}, "ground_state": {"method": "r²SCAN", "program": "dft", "energy_above_hull_meV_per_atom": 11, "magnetic_order": "ferromagnetic"}, "notes_on_the_results": {"notes": ["The final run leaves forces of up to 0.24 eV/Å, so the slab isn't fully relaxed."]}, "run_times": {"this_property": ["The learned potential PET-OMat, first guess at the structure, which DFT may not use (9 atoms): 10 s on 4 vCPUs (AMD EPYC).", "The learned potential PET-OMat, screening and relaxations of candidate slabs, 3 runs (at most 96 atoms): from 33 s (1 face) to 2.6 min (10 faces) on 16 vCPUs (AMD EPYC), summing to 4.0 min.", "r²SCAN relaxation in a fixed cell, 2 runs (spin-polarised, cell with vacuum, 5 steps): 2.4 min (18 atoms, 50 k-points) and 2.6 min (27 atoms, 30 k-points) on 16 vCPUs (AMD EPYC).", "r²SCAN relaxation in a fixed cell (18 atoms, 50 k-points, spin-polarised, cell with vacuum, 5 steps): 3.0 min on 4 vCPUs (AMD EPYC 9R45).", "r²SCAN single point (18 atoms, 112 k-points, spin-polarised, cell with vacuum): 2.2 min on 16 vCPUs (AMD EPYC).", "r²SCAN single point (27 atoms, 70 k-points, spin-polarised, cell with vacuum): 10 s on one H100 GPU.", "r²SCAN single point, 2 runs (9 atoms, spin-polarised): 15 min (1,190 k-points) and 16 min (1,120 k-points) on 4 vCPUs (Intel Xeon 6975P-C).", "r²SCAN relaxation in a fixed cell (27 atoms, 25 k-points, spin-polarised, cell with vacuum, 5 steps): 46 s on 16 vCPUs (AMD EPYC).", "r²SCAN single point, 2 runs (spin-polarised): 52 s (9 atoms, 1,088 k-points) and 2.0 min (27 atoms, 64 k-points, cell with vacuum) on 16 vCPUs (Intel Xeon).", "Together these used 6.2 vCPU-hours and 10 s of an H100.", "These runs were for 3 cuts of its faces together."]}}